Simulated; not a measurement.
{"formula": "LaScGa", "space_group": "Cmcm", "property": "magnetic ground state among collinear orders", "method": {"name": "r²SCAN", "program": "dft", "known_error": "On metals with no moment on V to Ni or in an f shell in our tests, it told rightly whether a magnet has a net moment or is an antiferromagnet in 4 of 7, gave moments to 7 of 18 that have no magnetic order, and made weak magnets' moments several times too large. Its competing phases and elements may have used any of our builds. Put on one zero, their energies agreed within 0.13 meV per atom in nine of ten, but about one magnetic run in fifty ended in another state."}, "notes": ["The moments are spins alone, and a site's is that within a sphere whose radius is about 0.4 of its atom's shortest bond.", "The polarisation is averaged over about 0.1 eV.", "r²SCAN can give a metal moments that are too large, or that the real one lacks, and can choose the wrong order."], "caution": "Some of these results are doubtful; see the notes after them.", "structure": {"cell": {"a": 4.214, "b": 11.859, "c": 6.534}, "sites": [["La", "4c", 0, 0.2898, 0.25], ["Sc", "4a", 0, 0, 0], ["Ga", "4c", 0, 0.5884, 0.25]], "relaxed_in": "r²SCAN", "starting_structure": "a calculated one from the Alexandria database"}, "values": {"magnetic_order": "ferromagnetic", "kind_of_order_is_decided_in_this_method": false, "net_moment_μB_per_formula_unit": 1.21, "magnetisation_T": 0.17, "site_moments_μB": {"La": 0.24, "Sc": 0.25}, "spin_polarisation_at_fermi_level_percent": 47, "list_of_orders": [{"order": "parallel spins", "energy_meV_per_magnetic_atom": 0}, {"order": "spins opposed in all of the La–La pairs at 5.96 Å (no moment on Sc)", "energy_meV_per_magnetic_atom": 1.1}, {"order": "spins opposed in all of the Sc–Sc pairs at 4.21 Å (0.1 μB on La)", "energy_meV_per_magnetic_atom": 5.2}]}, "ground_state": {"method": "r²SCAN", "program": "dft", "energy_above_hull_meV_per_atom": 64}, "notes_on_the_results": {"notes": ["By their coarse meshes of k-points, the list's energies can be several meV off.", "The crystal lies 64 meV per atom above another structure of this formula, one from Alexandria in space group P4/nmm.", "The magnetic order is undecided, since the lowest states are too close to rank with confidence. One of them has opposed spins and no net moment, and the values are for another.", "This is the lowest state found from 12 collinear starts. The list's distances and energies, per La or Sc atom, are from rougher runs with fewer k-points, on the structure relaxed from parallel spins. With the full k-points, and relaxed only where that promised a gain, the best other state lies 0.3 meV per La or Sc atom higher. The list leaves out further states, from +16.9 up."]}}